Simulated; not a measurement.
{"formula": "Sr2ErPaBi4", "space_group": "P2/m", "property": "effective masses", "method": {"name": "r²SCAN+rVV10 without spin–orbit coupling or phonons, as the bare bands' conductivity masses, averaged over each edge's carriers at 300 K", "program": "Our DFT code and BoltzTraP2 26.3.1"}, "notes": ["A carrier's mass is the harmonic mean over directions.", "The distance to the next band is the least at one k-point, among the states within 0.1 eV of the edge.", "Real 4f levels, which are left out, can lie within the gap, and then take the place of a band edge.", "In reality an actinide's 5f bands are much changed by spin–orbit coupling and by correlation, which are left out, so the figures for any edge that is made of them are only a rough guide.", "The remaining notes are on the crystal's structure and ground state.", "Few compounds of Pa have been made, so a missing competing phase is likelier than usual.", "Er is calculated as trivalent, with its 4f electrons held in the core, so their moment and levels are left out. Its PAW file is pslibrary's, regenerated with an added f projector that was set by agreement with VASP.", "Without spin–orbit coupling, the gap in r²SCAN+rVV10 of a compound of Pb, Bi or Po can be far wider than the real one, as it is in PbTe and Bi₂Te₃."], "caution": "Some of these results are doubtful; see the notes after them.", "structure": {"cell": {"a": 7.845, "b": 4.59, "c": 8.099, "beta": 109.01}, "sites": [["Sr", "1a", 0, 0, 0], ["Sr", "1e", 0.5, 0.5, 0], ["Er", "1f", 0, 0.5, 0.5], ["Pa", "1g", 0.5, 0, 0.5], ["Bi", "2m", 0.2451, 0, 0.7231], ["Bi", "2n", 0.2616, 0.5, 0.2771]], "relaxed_in": "r²SCAN+rVV10", "starting_structure": "a calculated one from the Alexandria database"}, "values": {"electron_mass_mₑ": 3.0, "electron_masses_by_direction_mₑ": {"along b": 2.0, "at 4° from [101]": 2.5, "at 6° from [10−1]": 13}, "electron_density_of_states_mass_mₑ": 2.9, "effective_density_of_conduction_states_at_300_K_per_cm3": 1.3e+20, "conduction_bottom_at": "Γ", "distance_to_the_next_conduction_band_eV": 0.01, "hole_mass_mₑ": 0.55, "hole_masses_by_direction_mₑ": {"along b": 0.37, "at 5° from [101]": 0.42, "at 3° from [10−1]": 2.4}, "hole_density_of_states_mass_mₑ": 0.92, "effective_density_of_valence_states_at_300_K_per_cm3": 2.2e+19, "valence_top_at": "Γ", "distance_to_the_next_valence_band_eV": 0.01}, "ground_state": {"method": "r²SCAN+rVV10", "program": "our DFT code", "energy_above_hull_meV_per_atom": 6, "magnetic_order_without_4f_moments": "none"}, "notes_on_the_results": {"notes": ["Spin–orbit coupling, which is left out, may take much of so narrow a gap or invert it, which would make these masses false.", "The remaining notes are on the crystal's structure and ground state.", "A further run in VASP shows that spin–orbit coupling may open, close or invert a gap in the ground state."], "on_the_method": {"known_error": "We have no test on bands as narrow as its electrons', whose masses depend strongly on the functional, and whose real carriers often hop as small polarons."}}, "run_times": {"this_property": ["Our DFT code, r²SCAN+rVV10 single point with band energies, 6 runs (8 atoms, 80 k-points): from 8 s (bands at 258 k-points) to 15 s (bands at 320 k-points) on 16 vCPUs, summing to 66 s.", "BoltzTraP2, band interpolation and Boltzmann transport (8 atoms, 10 bands, 665 irreducible k-points): 28 s on 4 vCPUs (AMD EPYC).", "Together these used 19 vCPU-minutes."]}}